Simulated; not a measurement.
{"formula": "MgNH", "space_group": "P6/m", "property": "effective masses", "method": {"name": "r²SCAN without spin–orbit coupling or phonons, as the bare bands' conductivity masses, averaged over each edge's carriers at 300 K", "program": "The DFT code and BoltzTraP2 26.3.1", "known_error": "In our tests against HSE06 with spin–orbit coupling, r²SCAN's mean masses were 8% off for the electrons of 12 semiconductors and 13% off for the holes of nine, which were mostly too light."}, "notes": ["A carrier's mass is the harmonic mean over directions.", "The distance to the next band is the least at one k-point, among the states within 0.1 eV of the edge.", "The remaining notes are on the crystal's structure and ground state.", "A real form can lie above another if it is made at high pressure or temperature. DFT can also misrank two forms, as r²SCAN puts rutile above anatase, and hcp Co above bcc.", "The gap in r²SCAN is typically 20 to 30% too narrow, by our tests."], "caution": "The crystal's structure or ground state is in some doubt; see the notes after the results.", "values": {"electron_mass_mₑ": 0.4, "electron_masses_by_direction_mₑ": {"in the ab plane": 0.42, "along c": 0.38}, "electron_density_of_states_mass_mₑ": 0.4, "effective_density_of_conduction_states_at_300_K_per_cm3": 6.3e+18, "conduction_bottom_at": "Γ", "distance_to_the_next_conduction_band_eV": 1.41, "hole_mass_mₑ": 2.6, "hole_masses_by_direction_mₑ": {"in the ab plane": 30, "along c": 0.91}, "hole_density_of_states_mass_mₑ": 5.9, "effective_density_of_valence_states_at_300_K_per_cm3": 3.6e+20, "valence_top_at": "K", "distance_to_the_next_valence_band_eV": 0.0}, "structure": {"cell": {"a": 11.551, "c": 3.683}, "sites": [["Mg", "6j", 0.0709, 0.4269, 0], ["Mg", "6k", 0.1342, 0.7181, 0.5], ["N", "6j", 0.1376, 0.632, 0], ["N", "6k", 0.0756, 0.3459, 0.5], ["H", "6j", 0.2377, 0.6649, 0], ["H", "6k", 0.0571, 0.2493, 0.5]], "relaxed_in": "r²SCAN", "starting_structure": "a measured one from the Crystallography Open Database"}, "ground_state": {"method": "r²SCAN", "program": "dft", "energy_above_hull_meV_per_atom": 6, "magnetic_order": "none"}, "notes_on_the_results": {"notes": ["The remaining notes are on the crystal's structure and ground state.", "The crystal lies 6 meV per atom above another structure of this formula, one from our own calculations in space group Pnma."]}, "run_times": {"this_property": ["r²SCAN single point with band energies, 6 runs (36 atoms, 24 k-points): from 7 s (bands at 24 k-points) to 26 s (bands at 320 k-points) on 16 vCPUs (AMD EPYC), summing to 89 s.", "BoltzTraP2, band interpolation and Boltzmann transport (36 atoms, 10 bands, 297 irreducible k-points): 9 s on 4 vCPUs (AMD EPYC).", "Together these used 24 vCPU-minutes."]}}